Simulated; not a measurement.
{"formula": "K6IBr3Cl2", "space_group": "C2/m", "property": "effective masses", "method": {"name": "r²SCAN+rVV10 without spin–orbit coupling or phonons, as the bare bands' conductivity masses, averaged over each edge's carriers at 300 K", "program": "The DFT code and BoltzTraP2 26.3.1", "known_error": "We have no test on bands as narrow as its holes', whose masses depend strongly on the functional, and whose real carriers often hop as small polarons, while in our tests the electrons' masses of 12 semiconductors were 8% off HSE06's."}, "notes": ["A carrier's mass is the harmonic mean over directions.", "The distance to the next band is the least at one k-point, among the states within 0.1 eV of the edge.", "Spin–orbit coupling on its heavy atoms can change the masses markedly.", "The remaining notes are on the crystal's structure and ground state.", "The gap of a halide in r²SCAN+rVV10 is typically 25 to 35% too narrow, by our tests.", "With spin–orbit coupling a gap in r²SCAN+rVV10 is usually too narrow, so it needn't be nearer the real one than the gap without."], "values": {"electron_mass_mₑ": 0.4, "electron_masses_by_direction_mₑ": {"at 2° from the normal to the ab plane": 0.41, "across that direction": 0.4}, "electron_density_of_states_mass_mₑ": 0.39, "effective_density_of_conduction_states_at_300_K_per_cm3": 6.2e+18, "conduction_bottom_at": "Γ", "distance_to_the_next_conduction_band_eV": 1.79, "hole_mass_mₑ": 3.5, "hole_masses_by_direction_mₑ": {"at 12° from the normal to the ab plane": 1.7, "at 12° from a": 6.6, "along b": 8.1}, "hole_density_of_states_mass_mₑ": 3.3, "effective_density_of_valence_states_at_300_K_per_cm3": 1.5e+20, "valence_top_at": "Γ", "distance_to_the_next_valence_band_eV": 0.11}, "structure": {"cell": {"a": 7.997, "b": 13.841, "c": 7.993, "beta": 109.59}, "sites": [["K", "4i", 0.2708, 0, 0.7542], ["K", "8j", 0.2406, 0.3233, 0.7523], ["I", "2a", 0, 0, 0], ["Br", "2d", 0, 0.5, 0.5], ["Br", "4h", 0, 0.161, 0.5], ["Cl", "4g", 0, 0.3327, 0]], "relaxed_in": "r²SCAN+rVV10", "starting_structure": "a calculated one from the Alexandria database"}, "ground_state": {"method": "r²SCAN+rVV10", "program": "dft", "energy_above_hull_meV_per_atom": 14, "magnetic_order": "none"}, "run_times": {"this_property": ["r²SCAN+rVV10 single point with band energies, 5 runs (12 atoms, 3×3×3 k-mesh): from 11 s (bands at 46 k-points) to 34 s (bands at 320 k-points) on 16 vCPUs (Intel Xeon), summing to 1.8 min.", "r²SCAN+rVV10 single point with band energies (12 atoms, 3×3×3 k-mesh, bands at 5 k-points): 12 s on 4 vCPUs (Intel Xeon).", "BoltzTraP2, band interpolation and Boltzmann transport (12 atoms, 6 bands, 363 irreducible k-points): 10 s on 4 vCPUs (AMD EPYC).", "Together these used 31 vCPU-minutes."]}}